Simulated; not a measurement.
{"formula": "Sc9InAl2", "space_group": "P4/mmm", "property": "electric field gradients and quadrupole couplings", "method": {"name": "r²SCAN", "program": "dft", "known_error": "In our tests on 74 crystals, none a known magnet or with a U, 83 quadrupole couplings lay typically 10% from the measured ones, but small ones can be far off, and in four salts with nearly degenerate d orbitals Fe's Mössbauer splittings were mostly 1.6 to 3 times too large."}, "notes": ["The gradients are for atoms at rest. Vzz is the tensor's principal value of largest size. A coupling is the size of eQVzz/h, for the isotope's tabulated quadrupole moment Q (Stone, IAEA, INDC(NDS)-0833, 2021). A site's number counts its element's sites in the structure's order.", "Spin–orbit coupling is left out, which can move the gradients at and beside In. In our tests it moved some heavy elements' by next to nothing, and Bi's in Bi₂Se₃ by over half.", "The gradients are those of the magnetic state, whose order, uneven filling of the orbitals or slight distortion can give a site a gradient or an asymmetry that the structure's symmetry forbids. Where it makes a site's atoms differ, the largest is given. An NQR line leaves out the hyperfine field of that order, which would split it.", "The remaining notes are on the crystal's structure and ground state.", "r²SCAN can give a metal moments that are too large, or that the real one lacks, and can choose the wrong order."], "caution": "Some of these results are doubtful; see the notes after them.", "structure": {"cell": {"a": 4.47, "c": 13.406}, "sites": [["Sc", "1a", 0, 0, 0], ["Sc", "2e", 0, 0.5, 0.5], ["Sc", "2g", 0, 0, 0.3347], ["Sc", "4i", 0, 0.5, 0.1711], ["In", "1c", 0.5, 0.5, 0], ["Al", "2h", 0.5, 0.5, 0.3349]], "relaxed_in": "r²SCAN", "starting_structure": "a calculated one from the Alexandria database"}, "values": {"sites": {"Sc1": {"Vzz_1e21_V_per_m2": -1.08, "asymmetry": 0.0, "isotope": "45Sc", "quadrupole_coupling_size_MHz": 5.77, "highest_NQR_line_MHz": 1.24}, "Sc2": {"Vzz_1e21_V_per_m2": -0.74, "asymmetry": 0.19, "isotope": "45Sc", "quadrupole_coupling_size_MHz": 3.93, "highest_NQR_line_MHz": 0.84}, "Sc3": {"Vzz_1e21_V_per_m2": -1.07, "asymmetry": 0.0, "isotope": "45Sc", "quadrupole_coupling_size_MHz": 5.7, "highest_NQR_line_MHz": 1.22}, "Sc4": {"Vzz_1e21_V_per_m2": -1.29, "asymmetry": 0.09, "isotope": "45Sc", "quadrupole_coupling_size_MHz": 6.85, "highest_NQR_line_MHz": 1.47}, "In": {"Vzz_1e21_V_per_m2": 1.25, "asymmetry": 0.0, "isotope": "115In", "quadrupole_coupling_size_MHz": 23.3, "highest_NQR_line_MHz": 3.88}, "Al": {"Vzz_1e21_V_per_m2": -0.13, "asymmetry": 0.0, "Vzz_axis": "along c", "isotope": "27Al", "quadrupole_coupling_size_MHz": 0.45, "highest_NQR_line_MHz": 0.135}}}, "ground_state": {"method": "r²SCAN", "program": "dft", "energy_above_hull_meV_per_atom": 30, "magnetic_order": "ferromagnetic"}, "notes_on_the_results": {"notes": ["By Löwdin's projections, Al's p orbital along the axis of Vzz holds 0.98 electrons, and the two across it 0.98 each on average. These counts move charge from anions to cations, so they compare only between sites with like neighbours, and to about 0.03 electron. In our tests an imbalance of under 0.2 electron followed the gradient poorly.", "At Sc1, Sc2, Sc3, Sc4 and In, a coarser mesh of k-points may change the gradient by up to a quarter, or by 0.04 × 10²¹ V/m² where it is small."]}, "run_times": {"this_property": ["r²SCAN single point with electric field gradients, 2 runs (12 atoms, spin-polarised): 19 s (324 k-points) and 34 s (726 k-points) on 16 vCPUs (AMD EPYC).", "r²SCAN single point (12 atoms, 324 k-points, spin-polarised): 26 s on 16 vCPUs (AMD EPYC).", "Together these used 21 vCPU-minutes."]}}